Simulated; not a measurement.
{"formula": "Ba3NiTa2O9", "space_group": "P-3m1", "property": "relaxed structure and ground state", "method": {"name": "BLYP", "program": "dft", "in_general": "The crystal is relaxed with density functional theory in a plane-wave PAW code, using BLYP, a GGA functional, with spin. DFT starts from a learned potential's guess (PET-MAD or PET-OMat) where that lies near the starting structure, and from the starting structure too where the guess goes far. A few collinear magnetic orders are tried wherever a moment survives, and the relaxation keeps the starting symmetry unless such an order lowers it. All this is at 0 K, for perfectly ordered crystals, without zero-point energy, spin–orbit coupling, a Hubbard U or long-range dispersion forces."}, "values": {"volume_Å3_per_atom": 14.37, "density_g_per_cm3": 7.52, "formation_energy_eV_per_atom": -2.834, "band_gap_eV": 1.63, "least_direct_gap_eV": 1.63, "magnetic_order": "antiferromagnetic", "net_spin_moment_μB_per_formula_unit": 0.0, "largest_atomic_spin_moment_μB": 1.6}, "structure": {"cell": {"a": 5.87, "c": 7.224}, "sites": [["Ba", "1a", 0, 0, 0], ["Ba", "2d", "1/3", "2/3", 0.3386], ["Ni", "1b", 0, 0, 0.5], ["Ta", "2d", "1/3", "2/3", 0.8238], ["O", "3e", 0.5, 0, 0], ["O", "6i", 0.1722, 0.8278, 0.6762]], "relaxed_in": "BLYP", "starting_structure": "a measured one from the Crystallography Open Database", "before_relaxation": {"space_group": "P-3m1", "cell": {"a": 5.755, "c": 7.075}, "sites": [["Ba", "1a", 0, 0, 0], ["Ba", "2d", "1/3", "2/3", 0.3365], ["Ni", "1b", 0, 0, 0.5], ["Ta", "2d", "1/3", "2/3", 0.8226], ["O", "3e", 0.5, 0, 0], ["O", "6i", 0.1695, 0.8305, 0.6743]]}}, "measured": ["Measured at an unlisted temperature: a = 5.755 Å and c = 7.075 Å (Lufaso, Chemistry of Materials, 2004; COD 4000402). The relaxed volume is 6.2% larger. In the measured cell, the relaxed fractional coordinates put every atom within 0.03 Å of its measured place."], "notes_on_the_results": {"notes": ["Relaxed Ba₃NiTa₂O₉: space group P-3m1, 15 atoms in the primitive cell, 14.37 Å³ per atom, 7.52 g/cm³", "Neighbours: Ba1 has 12 O (6 at 2.92 and 6 at 2.94 Å) [BaO₁₂ cuboctahedron]. Ba2 has 12 O (9 at 2.94 and 3 at 2.98 Å) [BaO₁₂ cuboctahedron]. Ni has 6 O at 2.16 Å [NiO₆ octahedron]. Ta has 6 O (3 at 1.95 and 3 at 2.12 Å) [TaO₆ octahedron]. O1 has 2 Ta at 2.12 Å (180° apart) and 4 Ba (2 at 2.94 and 2 at 2.98 Å). O2 has 1 Ta at 1.95 Å, 1 Ni at 2.16 Å (Ta–O–Ni 177°) and 4 Ba (1 at 2.92 and 3 at 2.94 Å). The shortest Ba–Ta distance is 3.51 Å and Ba–Ni 3.58 Å.", "Formation energy: −2.834 eV per atom, from bcc Ba (space group Im-3m), ferromagnetic fcc Ni (space group Fm-3m), bcc Ta (space group Im-3m) and O₂ molecules.", "Magnetism: antiferromagnetic, with no net moment. Spins are opposed in 2/3 of the Ni–Ni pairs at 5.87 Å and in none at 7.22 Å. The spins form alternating (100) layers, 5.1 Å apart. The moments within atomic spheres, whose radii are about 0.4 of each atom's shortest bond and so grow with it, are Ni ±1.60, O2 ±0.05 μB.", "This is the lowest state found from five collinear starts. On the structure relaxed from parallel spins, rougher runs with fewer k-points give the states these energies in meV per Ni, by the share of Ni–Ni pairs that are opposed: this order (2/3 at 5.87 Å and none at 7.22 Å), −4.6; none at 5.87 Å and all at 7.22 Å, −2.4; 2/3 at 5.87 Å and all at 7.22 Å, −1.7; parallel, 0. With the full k-points, and relaxed only where that promised a gain, this state lies 2.5 meV per Ni below parallel spins. This order promised next to none, so its structure is the one to which the parallel start relaxed. The list leaves out the state without moments, which lies at +1012.", "Band gap (BLYP): 1.63 eV, direct. That is in the zone of the magnetic cell, which is twice as large as the crystal's primitive cell and folds its bands."]}, "run_times": {"this_calculation": ["BLYP single point, 8 runs: from 4 s (15 atoms, 36 k-points, light settings) to 34 s (30 atoms, 24 k-points, spin-polarised, light settings) on 4 vCPUs, summing to 1.8 min.", "BLYP single point (30 atoms, 120 k-points, spin-polarised): 37 s on 16 vCPUs (AMD EPYC).", "BLYP relaxation (15 atoms, 4×4×4 k-mesh, spin-polarised, 7 steps): 41 s on 4 vCPUs (Intel Xeon).", "BLYP single point (30 atoms, 90 k-points, spin-polarised): 2.4 min on 16 vCPUs (AMD EPYC).", "BLYP single point with band energies, 2 runs (30 atoms, 120 k-points, spin-polarised): 18 s (bands at 42 k-points) and 32 s (bands at 74 k-points) on 16 vCPUs (AMD EPYC).", "Together these used 71 vCPU-minutes."]}}